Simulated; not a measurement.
{"formula": "Y2NbRh3", "space_group": "R-3m", "property": "relaxed structure and formation energy", "method": {"name": "r²SCAN", "program": "dft", "known_error": "On alloys and other crystals with few anions or none in our tests, it missed measured formation enthalpies by 0.05 eV per atom and volumes by 1.5% on average. Its competing phases and elements may have used any of our builds. Put on one zero, their energies agreed within 0.13 meV per atom in nine of ten, but about one magnetic run in fifty ended in another state."}, "notes": ["A learned potential took the relaxation's first steps, and DFT finished it. No distortion of lower symmetry was looked for, except any that an order of spins or orbitals brings, so the crystal may be unstable against one.", "The hull is built from a list of measured and predicted phases of these elements, in the same method. Most of those were relaxed by a learned potential and then loosely by DFT, which in a few left the potential's cell as it was.", "In our tests the cohesive energies of 22 transition metals missed by 0.4 eV per atom on average, and a compound carries its elements' errors in proportion.", "The states at the Fermi level are averaged over about 0.1 eV.", "The formation energy is relative to hcp Y (ferromagnetic in r²SCAN, unlike the real metal; the moments lower that metal by about 40 meV per Y atom), bcc Nb and fcc Rh.", "Our list of phases has no other structure of this formula, so none was compared."], "values": {"formation_energy_eV_per_atom": -0.757, "energy_above_hull_meV_per_atom": 0, "cohesive_energy_eV_per_atom": 5.92, "band_gap_eV": 0.0, "states_at_fermi_level_per_eV_per_atom": 0.47, "unenhanced_sommerfeld_coefficient_mJ_per_K2_per_mol_of_atoms": 1.11, "density_g_per_cm3": 8.59, "volume_Å3_per_atom": 18.66, "magnetic_order": "none", "dimensions_of_bonding": 3, "is_polar": false, "nearest_neighbours_Å": {"Nb–Rh": 2.6, "Y–Rh": 2.97}, "neighbours": {"Y": "9 Rh (3 at 2.97 and 6 at 3.23 Å), 4 Y (1 at 3.11 and 3 at 3.40 Å) and 3 Nb at 3.30 Å", "Nb": "6 Rh at 2.60 Å and 6 Y at 3.30 Å [icosahedron]", "Rh": "2 Nb at 2.60 Å, 4 Rh at 2.83 Å and 6 Y (2 at 2.97 and 4 at 3.23 Å) [icosahedron]"}, "lowest_mixture_of_other_formulas": [{"formula": "YRh", "space_group": "Pm-3m", "share_of_atoms": 0.667, "formation_energy_eV_per_atom": -0.874, "structure_is_from": "the Materials Project"}, {"formula": "Nb2Rh", "space_group": "P4_2/mnm", "share_of_atoms": 0.2, "formation_energy_eV_per_atom": -0.365, "structure_is_from": "Alexandria"}, {"formula": "NbRh3", "space_group": "P6_3/mmc", "share_of_atoms": 0.133, "formation_energy_eV_per_atom": -0.582, "structure_is_from": "the Materials Project"}], "energy_above_that_mixture_meV_per_atom": -24}, "structure": {"cell": {"a": 5.662, "c": 12.102}, "sites": [["Y", "6c", 0, 0, 0.3713], ["Nb", "3a", 0, 0, 0], ["Rh", "9d", 0.5, 0, 0.5]], "relaxed_in": "r²SCAN", "before_relaxation": {"source": "a guess, made by putting other elements into another crystal's structure, and relaxing or resizing it with learned potentials", "space_group": "R-3m", "cell": {"a": 5.671, "c": 12.108}, "sites": [["Y", "6c", 0, 0, 0.3712], ["Nb", "3a", 0, 0, 0], ["Rh", "9d", 0.5, 0, 0.5]]}}, "notes_on_the_results": {"notes": ["The relaxed crystal is itself among the listed phases, one built by analogy with a form of Y₂Rh₃Ir.", "No lower state came from starting with parallel or opposed spins."]}, "run_times": {"relaxation_and_ground_state": ["The learned potential PET-MAD, first guess at the structure, which DFT may not use (6 atoms): 14 s on 4 vCPUs (AMD EPYC).", "r²SCAN single point, 9 runs: from 7 s (6 atoms, 80 k-points, spin-polarised) to 17 s (12 atoms, 200 k-points, spin-polarised, light settings) on 4 vCPUs (AMD EPYC), summing to 85 s.", "r²SCAN single point, 2 runs (12 atoms, spin-polarised, light settings): 14 s (200 k-points) and 15 s (216 k-points) on 16 vCPUs (AMD EPYC).", "r²SCAN relaxation (6 atoms, 7×7×7 k-mesh, 5 steps): 13 s on 4 vCPUs (AMD EPYC).", "r²SCAN single point with band energies (6 atoms, 500 k-points, bands at 247 k-points): 20 s on 4 vCPUs (AMD EPYC).", "Together these used 17 vCPU-minutes."]}}